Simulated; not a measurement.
{"formula": "Bi2Se3", "space_group": "R-3m", "property": "a dopant's or impurity's charge states, levels and formation energy", "of": {"defect": "interstitial Ag"}, "series": ["Guests between the atoms in Bi2Se3 (R-3m)", "Ag between the atoms in different crystals"], "results": {"r²SCAN+rVV10": {"method": {"name": "r²SCAN+rVV10 supercell at one k-point, searched from several starting structures in PBEsol, corrected for its size, and set against HSE06's band edges, with the energies of the states that are stable or nearly so from a larger supercell of 95 atoms at four k-points", "program": "VASP 6.6.1 for the supercells and the alignment of the band edges, and our DFT code for the host's permittivities, gap in HSE06 and competing phases, with our own scripts for the search, the relaxations and the size correction", "known_error": "As it's run here, against 10 measured levels of interstitials (all in Si or Ge), this method was 0.08 eV off on average, or 7% of the gap (18% at worst), where guessing mid-gap is 27% off. Any that it didn't find in the gap (2) count as at its edge. That passed our mark. As it's run here, against 33 measured levels of 4d and 5d metals on a site (21 in Si or Ge), this method was 0.18 eV off on average, or 14% of the gap (35% at worst), and mostly too high, where guessing mid-gap is 26% off. Any that it didn't find in the gap (5) count as at its edge. That passed our mark. For impurities of all sorts it missed our pass mark in Ge, since it lacked over a fifth of the levels and it often mistook the change from one guest to another: 29 levels were 24% of the gap off on average, and mostly too high. The tests of the method as it's run here weren't blind: the calculation, and our rules for which values count, were refined after results on those cases had been seen, though nothing was fitted to them. Formation energies were checked only for 8 interstitial 3d metals in Si, and were 0.43 eV (16%) from measured ones on average, and mostly too low.", "formation_energies": "They are VASP's, all lowered by 0.02 eV, which is our DFT code's difference from it on single points at a charge of +1, each with its own elements. That is because VASP's PAW files here are lighter."}, "values": {"host_band_gap_in_HSE06_eV": 0.81, "stable_charges": [1, 0], "transition_levels": [{"charges": "+1/0", "rests_on": "a hydrogen-like model with r²SCAN's band mass", "above_valence_band_eV": 0.81, "below_conduction_band_eV": 0.0, "kind": "shallow donor"}], "formation_energy_with_fermi_level_at_valence_band_top_eV": {"+1": -0.25, "0": 0.56}, "formation_energy_with_fermi_level_in_mid_gap_eV": 0.16, "growth_for_these_energies": {"favours_the_defect": "most", "chemical_potentials_from_elements_at_0_K_eV": {"Ag": 0.0}, "in_equilibrium_with": ["elemental Ag"]}}, "bader_charges": {"method": "Bader's partition of r²SCAN+rVV10's density in our DFT code, on VASP's structures and spins, in units of e. They are usually much smaller than formal charges.", "by_the_cell's_charge": {"+1": {"guest": 0.39, "nearest_neighbours": [{"element": "Bi", "count": 2, "mean_charge": 1.13, "in_the_perfect_crystal": 1.11}, {"element": "Se", "count": 6, "mean_charge": -0.67, "in_the_perfect_crystal": -0.66}]}}}, "second_code": {"method": "Our DFT code repeated the stable states in r²SCAN+rVV10 as single points on VASP's structures and spins, with its own PAW files and its own energies of the elements. It then searched each for a lower electronic state, with the spin free and the atoms held. The structures, the band edges, any change in a larger supercell and any hydrogen-like estimate are taken from the first calculation, so those aren't checked.", "formation_energy_from_the_elements_in_mid_gap": {"VASP_eV": 0.18, "dft_eV": 0.16, "difference_as_percent": -11.9}, "search_by_charge": {"+1": "It found no state more than 0.05 eV lower."}}}, "HSE06": {"method": {"name": "HSE06 supercell at one k-point, with the atoms relaxed from where r²SCAN+rVV10 left them after a search in PBEsol, and corrected for its size, with r²SCAN+rVV10's changes of energy in a larger supercell of 95 atoms at four k-points", "program": "Our DFT code, after the semilocal runs in VASP 6.6.1, with our own scripts for the search, the relaxations and the size correction", "known_error": "As it's run here, against 9 measured levels of interstitials (all in Si or Ge), this method was 0.13 eV off on average, or 12% of the gap (28% at worst), where guessing mid-gap is 26% off. Any that it didn't find in the gap (2) count as at its edge. That missed our pass mark, since it lacked over a fifth of the levels. It gave no value for 1 more. As it's run here, against 33 measured levels of 4d and 5d metals on a site (21 in Si or Ge), this method was 0.12 eV off on average, or 10% of the gap (32% at worst), and mostly too high, where guessing mid-gap is 26% off. Any that it didn't find in the gap (6) count as at its edge. That passed our mark. For impurities of all sorts it missed our pass mark in Ge, since it lacked over a fifth of the levels and it often mistook the change from one guest to another: 30 levels were 24% of the gap off on average, and mostly too high. The tests of the method as it's run here weren't blind: the calculation, and our rules for which values count, were refined after results on those cases had been seen, though nothing was fitted to them."}, "values": {"host_band_gap_eV": 0.84, "stable_charges": [1, 0], "transition_levels": [{"charges": "+1/0", "rests_on": "a hydrogen-like model with r²SCAN's band mass", "above_valence_band_eV": 0.84, "below_conduction_band_eV": 0.0, "kind": "shallow donor"}]}}, "DD-RSH-CAM": {"method": {"name": "DD-RSH-CAM supercell at one k-point, with the atoms relaxed from where r²SCAN+rVV10 left them after a search in PBEsol, and corrected for its size, with r²SCAN+rVV10's changes of energy in a larger supercell of 95 atoms at four k-points", "program": "Our DFT code, after the semilocal runs in VASP 6.6.1, with our own scripts for the search, the relaxations and the size correction", "known_error": "As it's run here, against 9 measured levels of interstitials (all in Si or Ge), this method was 0.23 eV off on average, or 20% of the gap (54% at worst), and mostly too high, where guessing mid-gap is 26% off. Any that it didn't find in the gap (2) count as at its edge. That missed our pass mark, since it lacked over a fifth of the levels. It gave no value for 1 more. As it's run here, against 31 measured levels of 4d and 5d metals on a site (21 in Si or Ge), this method was 0.17 eV off on average, or 13% of the gap (32% at worst), and mostly too high, where guessing mid-gap is 25% off. Any that it didn't find in the gap (6) count as at its edge. That passed our mark. It gave no value for 2 more. For impurities of all sorts it missed our pass mark in Ge, since it lacked over a fifth of the levels and it often mistook the change from one guest to another: 30 levels were 23% of the gap off on average, and mostly too high. The tests of the method as it's run here weren't blind: the calculation, and our rules for which values count, were refined after results on those cases had been seen, though nothing was fitted to them."}, "values": {"host_band_gap_eV": 0.75, "stable_charges": [1, 0], "transition_levels": [{"charges": "+1/0", "rests_on": "a hydrogen-like model with r²SCAN's band mass", "above_valence_band_eV": 0.75, "below_conduction_band_eV": 0.0, "kind": "shallow donor"}]}}}, "agreement": "The functionals r²SCAN+rVV10, HSE06 and DD-RSH-CAM agree that this defect can turn positive (a donor level), and that it is stable at a charge of +1 and 0. A level counts here however deep it is, and needn't dope the crystal. The one level that can be compared is (+1/0): r²SCAN+rVV10, HSE06 and DD-RSH-CAM make it shallow by the same hydrogen-like model, and differ by under 1% of the gap. These results aren't independent: the hybrids start from r²SCAN+rVV10's structures and spins, or from each other's, and try no other charge, and r²SCAN+rVV10 takes HSE06's band edges.", "formation_energy_from_the_elements_in_mid_gap": {"about": "The guest comes from its element at 0 K, and any atom that it replaces returns to its own, so no compound limits their chemical potentials. The Fermi level is in the middle of HSE06's gap, and each method has its own lowest charge there. The elements have r²SCAN's structures and magnetic orders in each method, but for weak moments and moves worth under 0.05 eV, and any change that r²SCAN found in a larger supercell is added in each. Unless it's noted otherwise, the r²SCAN and rev-vdW-DF2 values are VASP's, shifted by our DFT code's difference from it on single points in r²SCAN. The HSE06 value comes from the same code and supercells as its levels, with no dispersion forces. The rev-vdW-DF2 value comes from single points in VASP on r²SCAN's structures and spins, at each charge within 0.5 eV of the lowest in r²SCAN. HSE06's and rev-vdW-DF2's formation energies haven't been checked against measurements.", "r²SCAN+rVV10": {"program": "VASP, shifted towards our DFT code", "charge": 1, "energy_eV": 0.16}, "HSE06": {"program": "our DFT code", "charge": 1, "energy_eV": 0.04, "by_charge_with_fermi_level_at_valence_band_top_eV": {"+1": -0.37}}, "rev-vdW-DF2": {"program": "VASP, shifted towards our DFT code", "charge": 1, "energy_eV": 0.2}, "agreement": {"on_the_sign": "too near zero to tell", "spread_eV": 0.16, "spread_as_percent_of_the_mean_size": 120}}, "explaining_quantities": {"about": "These are for the first supercell, and the charges that came out stable, except those whose energy is only an estimate. Each functional relaxes from the last one's structure, and stops once it's predicted to gain under 8 meV more (16 in r²SCAN, after its first step), so distances may be a few hundredths of an Å off its own minimum, or still the last one's. One k-point can split bonds that should be equal, by as much as 6% for a soft centre in a narrow gap, and so a splitting of that size doesn't show a real distortion. A guest's move off its site may be false too. Orbitals are Kohn–Sham ones at the supercell's one k-point, which misses the band edges, and count from that functional's own valence-band top with no correction for the cell's charge, so they aren't transition levels. The nearest atoms needn't all be bonded.", "host_band_edges_on_r²SCAN+rVV10's_structure_with_the_mean_potentials_aligned": {"r²SCAN+rVV10": {"valence_band_top_eV": 0.0, "conduction_band_bottom_eV": 0.59}, "HSE06": {"valence_band_top_eV": -0.17, "conduction_band_bottom_eV": 0.64}}, "host_static_permittivity_in_r²SCAN_principal_values": [14.5, 81.7, 81.7], "r²SCAN+rVV10": {"moments_and_shares": "within VASP's atomic spheres", "by_charge": {"+1": {"nearest_atoms_Å": {"Se": [2.79, 2.79, 2.79, 2.79, 2.81, 2.82], "Bi": [3.18, 3.19]}, "largest_move_of_a_host_atom_Å": 0.23, "the_cell's_moment_μB": 0, "highest_filled_orbital": {"eV": -0.3, "percent_on_the_guest": 5}, "lowest_empty_orbital": {"eV": 1.1, "percent_on_the_guest": 1}}}}, "HSE06": {"moments_and_shares": "Hirshfeld's and Voronoi's, in our DFT code", "by_charge": {"+1": {"nearest_atoms_Å": {"Se": [2.81, 2.81, 2.81, 2.81, 2.82, 2.83], "Bi": [3.2, 3.2]}, "largest_move_of_a_host_atom_Å": 0.24, "the_cell's_moment_μB": 0, "highest_filled_orbital": {"eV": -0.3, "percent_on_the_guest": 2}, "lowest_empty_orbital": {"eV": 1.36, "percent_on_the_guest": 1}}}}, "DD-RSH-CAM": {"moments_and_shares": "Hirshfeld's and Voronoi's, in our DFT code", "by_charge": {"+1": {"nearest_atoms_Å": {"Se": [2.81, 2.81, 2.81, 2.82, 2.82, 2.83], "Bi": [3.2, 3.2]}, "largest_move_of_a_host_atom_Å": 0.25, "the_cell's_moment_μB": 0, "highest_filled_orbital": {"eV": -0.33, "percent_on_the_guest": 1}, "lowest_empty_orbital": {"eV": 1.26, "percent_on_the_guest": 1}}}}}, "structure": {"host": {"relaxed_in": "r²SCAN+rVV10", "relaxed_by": "our DFT code", "cell": {"a": 4.145, "c": 29.28}, "sites": [["Bi", "6c", 0, 0, 0.3994], ["Se", "3a", 0, 0, 0], ["Se", "6c", 0, 0, 0.2143]], "starting_structure": "a measured one from the Crystallography Open Database"}, "defect_in_r²SCAN+rVV10": {"supercell_vectors_Å": [[-10.362, 3.589, 0.0], [-4.145, -4.786, -9.76], [-6.217, -5.982, 9.76]], "the_16_nearest_atoms_from_the_guest_by_charge_Å": {"+1": [["Se", 2.06, 1.18, 1.47], ["Se", 2.04, -1.18, -1.49], ["Se", -2.05, 1.19, 1.48], ["Se", -2.06, -1.17, -1.48], ["Se", 0.0, -2.4, 1.46], ["Se", -0.01, 2.4, -1.47], ["Bi", 0.01, 0.01, 3.18], ["Bi", -0.01, 0.0, -3.19], ["Se", -4.15, -2.39, 1.36], ["Se", 0.01, -4.78, -1.38], ["Se", 4.14, 2.4, -1.37], ["Se", -0.02, 4.79, 1.37], ["Se", 4.14, -2.41, 1.38], ["Se", -4.14, 2.42, -1.4], ["Bi", -2.1, -3.58, 2.93], ["Bi", 2.1, 3.59, -2.94]]}}}, "notes": {"on all the methods": ["Charges from +3 to −1 were calculated, in a supercell of 50 atoms whose images lie 11.0 Å apart. There, at one mean-value k-point, away from Γ, VASP relaxed 45 defect structures with PBEsol, and then, with r²SCAN+rVV10, the best at each charge that the defect held. A relaxation stops, often at its first step in the second functional, once it is predicted to gain under 4 meV more in the first or 8 meV in the second (16 after its first step), and that gain is counted. One that runs out of steps may have up to 50 meV left. The size correction (after Kumagai and Oba) uses a static permittivity of 15 to 82 by axis. Of the structures in PBEsol, 24 began from random places, at a charge of +1. An earlier best structure at each such charge was also relaxed further in PBEsol, towards a tolerance of 0.2 meV. Where PBEsol left other forms near the best there, the lowest few were relaxed in r²SCAN+rVV10 too. Last, three in PBEsol began from the best structure of a nearby charge. That stage found no clearly lower state that is counted.", "Only its likeliest places and some random ones were calculated, so a lower one may have been missed.", "A guest that takes a host atom's site, and leaves that atom between the others, can count as this defect too, but the search often misses such forms. The values aren't compared with those of the two as separate defects, which may cost less.", "Only the nearest neighbours are listed, so longer bonds may be left out.", "Every value leaves out spin–orbit coupling, which in r²SCAN+rVV10 narrows the host's gap by 0.55 eV (91%).", "The host was relaxed with its symmetry kept. On a coarser k-mesh that both codes took, VASP's gap with the supercell's PAW files differs from our DFT code's in HSE06 by +0.001 eV (+0.1%), and in DD-RSH-CAM by +0.022 eV (+3.0%).", "DD-RSH-CAM's share of exact exchange comes from the electronic permittivity in r²SCAN, and wasn't made self-consistent. Fitted to the screening in the random-phase approximation on r²SCAN's bands, its inverse range is 1.19 Å⁻¹.", "Spin–orbit coupling closes the host's gap in r²SCAN, or nearly does, and may invert its bands, so that gap's change may understate how far the edges move.", "The search can still miss a lower structure. In 91 settled defects of a random sample, twelve further random starting structures at each charge that they held lowered the least energy at some Fermi level by over 0.1 eV in 11, in r²SCAN's first supercell. The median of those falls was 0.4 eV (17% of the gap), and the largest 1.9 eV. Counting unstable charges too, 27 of 424 states fell by over 0.1 eV. This record's search had one more round than was tested there, and how often that still misses a structure wasn't measured.", "To scale any error here, 0.1 eV is 12% of this crystal's gap in HSE06. The tests and other runs of ours that the methods' notes cite mostly used earlier builds of the programs."], "on r²SCAN+rVV10": ["Aligned by the mean electrostatic potential, HSE06's valence-band top lies 0.17 eV below r²SCAN+rVV10's, and its conduction-band bottom 0.05 eV above r²SCAN+rVV10's, whose gap is 0.59 eV with the supercell's settings. Unless it is said below, a deep level stays put while those edges move, so its depth changes by that edge's shift.", "With r²SCAN+rVV10, VASP also relaxed the states that are stable or nearly so in a larger supercell, of 95 atoms whose images lie 14.3 Å apart, and corrected them likewise. That changed their energies by −0.05 eV at +1. In that cell they and the perfect crystal were last relaxed with four k-points in place of one, which by itself changed their energies by up to 0.04 eV. The results include those changes, while the structures are the first cell's. Any other charge takes the change of the nearest one that was repeated. Counting from the valence-band top, the first cell alone gave (+1/0) shallow, under 0.01 eV from the conduction-band bottom by a hydrogen-like model.", "The level (+1/0) is shallow: no deeper state of its electron was found by a search that began in PBEsol, and a hydrogen-like model with a calculated band mass of 0.17 free-electron masses binds it by under 0.01 eV.", "At a charge of +1, it has 6 Se at 2.79 to 2.82 Å and 2 Bi at 3.18 Å.", "Where Ag has a partly filled d or f shell, its levels are less sure, since r²SCAN misplaces such a shell.", "With the Fermi level at the valence-band top, the formation energy is 2.18 eV at a charge of −1. By these runs that charge is never stable, and in a larger cell the defect may not keep it.", "With the Fermi level less than 0.25 eV above the valence-band top its energy is below zero, so it would form until it had pushed the Fermi level back.", "The chemical potentials rest on energies at 0 K in r²SCAN+rVV10, by our DFT code, of the elements, the host and any competing phases, each relaxed within its symmetry and searched for lower magnetic states in small cells. Those phases were picked from lists of known and predicted crystals by earlier calculations and learned potentials' estimates, so one may have been missed. Unmeasured cells that seem to be only the host with a little of the guest weren't counted."], "on HSE06": ["Our DFT code then relaxed the perfect cell and four of the defect's structures in HSE06, on the same lattice but without dispersion forces. The perfect cell's atoms moved by up to 0.03 Å, which gained 0.04 eV, and the defect's structures were given the same moves beforehand. The valence-band top and the gap of 0.84 eV are HSE06's by our DFT code for the crystal's own cell, whose atoms were relaxed likewise, but on a k-mesh and with its symmetry kept. That widened the gap by 0.03 eV.", "At each structure's end our DFT code searched for a lower electronic state, with the net spin free. The atoms were held in that search, so it can miss a state that is lower only once they have moved. For the states that count it found none more than 0.03 eV lower.", "With r²SCAN+rVV10, VASP also relaxed the states that are stable or nearly so in a larger supercell, of 95 atoms whose images lie 14.3 Å apart, and corrected them likewise. That changed their energies by −0.05 eV at +1. In that cell they and the perfect crystal were last relaxed with four k-points in place of one, which by itself changed their energies by up to 0.04 eV. HSE06 wasn't run in that cell, and its energies at those charges are given the same changes. Any other charge takes the change of the nearest one that was repeated.", "As the Fermi level rises through the gap, the defect's charge goes from +1 to 0. (+1/0) is shallow: no deeper state of its electron was found, and a hydrogen-like model with a calculated band mass of 0.17 free-electron masses binds it by under 0.01 eV. No negative state was found to be stable in the gap (though the crossing (+1/−1) lies only 0.43 eV inside the conduction band).", "Counting from the valence-band top, the study from r²SCAN+rVV10's energies, in HSE06's gap of 0.81 eV on r²SCAN's structure, has (+1/0) shallow, under 0.01 eV from the conduction-band bottom by a hydrogen-like model.", "At a charge of +1, it has 6 Se at 2.81 Å and 2 Bi at 3.20 Å.", "The defect's own relaxation in HSE06 gained 0.01 eV at +1, 0.01 eV at 0 and 0.01 eV at −1.", "Where Ag has a partly filled d or f shell, its levels are less sure, since its starting structures and spins come from semilocal functionals, and a hybrid too can misplace such a shell.", "These further numbers aren't settled. Another state at a charge of 0 isn't counted, since some of the charge is in a band. If it is counted, then by HSE06's own states, at +1, 0 and −1, (+1/0) lies 0.39 eV inside the conduction band. The energy of so spread an electron depends on the cell. At its one k-point, the perfect crystal's lowest empty level lies 0.55 eV above the conduction-band bottom, and the electron gains up to 0.09 eV by exchange with itself.", "A shallow level's depth isn't the hybrid's own, since the model takes the mass and permittivity that the study in r²SCAN used."], "on DD-RSH-CAM": ["Our DFT code then relaxed the perfect cell and four of the defect's structures in DD-RSH-CAM, on the same lattice but without dispersion forces. The perfect cell's atoms moved by up to 0.01 Å, which gained 0.01 eV, and the defect's structures were given the same moves beforehand. The valence-band top and the gap of 0.75 eV are DD-RSH-CAM's by our DFT code for the crystal's own cell, whose atoms were relaxed likewise, but on a k-mesh and with its symmetry kept. That widened the gap by 0.02 eV. DD-RSH-CAM's share of exact exchange falls from 100% at short range to 6% at long range, which is the inverse of the crystal's electronic permittivity, and is half way between at 0.4 Å.", "At each structure's end our DFT code searched for a lower electronic state, with the net spin free. The atoms were held in that search, so it can miss a state that is lower only once they have moved. For the states that count it found none more than 0.03 eV lower.", "With r²SCAN+rVV10, VASP also relaxed the states that are stable or nearly so in a larger supercell, of 95 atoms whose images lie 14.3 Å apart, and corrected them likewise. That changed their energies by −0.05 eV at +1. In that cell they and the perfect crystal were last relaxed with four k-points in place of one, which by itself changed their energies by up to 0.04 eV. DD-RSH-CAM wasn't run in that cell, and its energies at those charges are given the same changes. Any other charge takes the change of the nearest one that was repeated.", "As the Fermi level rises through the gap, the defect's charge goes from +1 to 0. (+1/0) is shallow: no deeper state of its electron was found, and a hydrogen-like model with a calculated band mass of 0.17 free-electron masses binds it by under 0.01 eV. No negative state was found to be stable in the gap (though the crossing (+1/−1) lies only 0.45 eV inside the conduction band).", "Counting from the valence-band top, the study from r²SCAN+rVV10's energies, in HSE06's gap of 0.8 eV, has (+1/0) shallow, under 0.01 eV from the conduction-band bottom by a hydrogen-like model.", "At a charge of +1, it has 6 Se at 2.82 Å and 2 Bi at 3.20 Å.", "The defect's own relaxation in DD-RSH-CAM gained 0.01 eV at +1, 0.02 eV at 0 and 0.02 eV at −1.", "Where Ag has a partly filled d or f shell, its levels are less sure, since its starting structures and spins come from semilocal functionals, and a hybrid too can misplace such a shell.", "These further numbers aren't settled. Another state at a charge of 0 isn't counted, since some of the charge is in a band. If it is counted, then by DD-RSH-CAM's own states, at +1, 0 and −1, (+1/0) lies 0.37 eV inside the conduction band. The energy of so spread an electron depends on the cell. At its one k-point, the perfect crystal's lowest empty level lies 0.55 eV above the conduction-band bottom, and the electron gains up to 0.11 eV by exchange with itself.", "A shallow level's depth isn't the hybrid's own, since the model takes the mass and permittivity that the study in r²SCAN used."]}, "run_times": ["HSE06 single point, with a search for lower states, in our DFT code (50 atoms): 274 s on 8 vCPUs (AMD EPYC).", "HSE06 relaxation, with a search for lower states, in our DFT code, 5 runs (50 to 51 atoms): 186 to 570 s each on 8 vCPUs (AMD EPYC, Intel Xeon).", "HSE06 band edges of the host in our DFT code, 2 runs (5 atoms): 9 s each on 16 vCPUs (Intel Xeon).", "HSE06 relaxation of the host's own cell in our DFT code (5 atoms): 45 s on 8 vCPUs (Intel Xeon).", "DD-RSH-CAM single point, with a search for lower states, in our DFT code (50 atoms): 323 s on 8 vCPUs (AMD EPYC).", "DD-RSH-CAM relaxation, with a search for lower states, in our DFT code, 5 runs (50 to 51 atoms): 380 to 630 s each on 8 vCPUs (AMD EPYC, Intel Xeon).", "DD-RSH-CAM band edges of the host in our DFT code, 2 runs (5 atoms): 9 to 12 s each on 16 vCPUs (Intel Xeon).", "DD-RSH-CAM relaxation of the host's own cell in our DFT code (5 atoms): 32 s on 8 vCPUs (AMD EPYC).", "HSE06 single point of a reference in our DFT code (1 atoms): 9 s on 8 vCPUs (AMD EPYC).", "r²SCAN+rVV10 single point, with a search for lower states, in our DFT code, 2 runs (50 to 51 atoms): 109 to 154 s each on 8 vCPUs (Intel Xeon).", "r²SCAN+rVV10 single point of a reference in our DFT code (1 atoms): 4 s on 8 vCPUs (AMD EPYC)."]}